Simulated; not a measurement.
{"formula": "HfCo4Al3", "space_group": "P4/mmm", "property": "magnetic moments under pressure", "method": {"name": "r²SCAN, from cells of slightly less and more volume with the shape and atoms relaxed, at 0 K", "program": "dft", "known_error": "In our tests of r²SCAN on three strongly magnetic metals, the net moment's fall with pressure was within 12% of the measured one in two of them, but three times too small in YFe₂, and in 29 crystals whose d ln m/d ln V was 1 or more, another meta-GGA found no magnetic order in half, and typically differed by a factor of two in the rest."}, "notes": ["The values leave out spin–orbit coupling.", "The remaining notes are on the crystal's structure and ground state.", "r²SCAN puts the magnetic metals Cr, Fe and Co too low in energy beside many of their compounds, so one that has been made can seem unstable, most of all where that element is among its competing phases.", "r²SCAN can give a metal moments that are too large, or that the real one lacks, and can choose the wrong order."], "values": {"log_moment_slope_with_log_volume": 2.34, "hydrostatic_bulk_modulus_GPa": 167}, "structure": {"cell": {"a": 4.172, "c": 5.784}, "sites": [["Hf", "1a", 0, 0, 0], ["Co", "4i", 0, 0.5, 0.2624], ["Al", "1b", 0, 0, 0.5], ["Al", "1c", 0.5, 0.5, 0], ["Al", "1d", 0.5, 0.5, 0.5]], "relaxed_in": "r²SCAN", "starting_structure": "a calculated one from the Alexandria database"}, "ground_state": {"method": "r²SCAN", "program": "dft", "energy_above_hull_meV_per_atom": 41, "magnetic_order": "antiferromagnetic"}, "notes_on_the_results": {"notes": ["With 2% less and more volume (steps of 0.02 in ln V), and the shape and atoms relaxed, in the same magnetic order, the pressure changes by +3.49 and −3.18 GPa, which is a bulk modulus of 167 GPa. Each 1% of volume changes a by 0.35% and c by 0.31%.", "The integral of the spin density's size, which is 0.55 μB per atom, changes by −4.65% when squeezed and by +4.72% when stretched, so d ln m/d ln V is 2.34."]}, "run_times": {"this_property": ["r²SCAN relaxation in a fixed cell, 5 runs (8 atoms, 864 k-points, spin-polarised): from 13 s (1 step) to 22 s (3 steps) on 16 vCPUs (AMD EPYC), summing to 81 s."]}}